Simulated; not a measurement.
{"material": "amorphous Al₂O₃", "defect": "Si in place of O", "method": "These results are calculated by density functional theory, in the hybrid HSE06 unless a key names another functional. The film is modelled by 6 periodic cells, with no surface, which were chosen from 8 for a low energy and a wide gap. First the learned potential PET-MAD-S 1.6 quenched them from the melt at about 60 K/ps, with springs to keep hot anions from pairing. r²SCAN then aged each by keeping whichever of over 100 local disturbances lowered it, and r²SCAN+rVV10 relaxed it to zero stress. Plain r²SCAN then relaxed its atoms once more. Each site is a random O atom of a cell. The film only relaxes about the defect, and isn't melted or annealed with it, so an impurity that was there during growth may be bonded otherwise. Our plane-wave PAW DFT code relaxed each charge at fixed volume and spin, first in r²SCAN (500 eV) from distorted starts and from the neighbouring charges' structures, and then in HSE06 (450 eV) from the best of those, at the k-point (¼, ¼, ¼), with Γ too for the band edges. Spin–orbit coupling and zero-point motion are left out. Charged cells have Kumagai and Oba's correction, and vertical levels that of Gake et al., both in our own code, with the film's dielectric constants from perturbation theory in r²SCAN, at Γ in one to three of its cells.", "known_error": "In our tests, mostly on vacancies, H and main-group guests in oxides and nitrides, a site's thermodynamic level in HSE06 moved by 0.05 eV in VASP at the same structures (root mean square), by 0.2 in a cell four times as large, and by 0.2 with 60% more starts, which moved a mean of six sites by 0.1. Most hardly moved, and a few by 1 eV or more. Those starts moved HSE06's vertical levels by 0.4 eV, and formation energies in both HSE06 and r²SCAN by 0.2, apart from two sites in Si₃N₄. Where we compared them, HSE06's gaps of such cells lay from about 1.5 eV under measured ones (SiO₂ and AlN) to about 1 over (Nb₂O₅), so whether a level near an edge is in a real film's gap isn't settled.", "check_against_measurements": "In HSE06, eleven vertical levels in amorphous oxides were 0.9 eV from measured absorption, photoemission and detrapping energies (root mean square), which misses our bar of 0.6, though an absorption also has the attraction that these leave out. The error in a change was 1.2 eV, against 2.1 for predicting none. HSE06's thermodynamic levels in two silicate glasses failed against redox potentials in melts: under 80% of pairs were in order, and changes were worse than predicting none. A melt compensates each charge and these cells don't, and the errors follow the defect's charge, by about 1 eV for each unit.", "definitions": "A level is the Fermi level at which two relaxed charges are equal in energy, whatever barrier lies between them. A vertical level keeps the atoms of its first charge, and has no attraction between electron and hole. Each method's edges are its own highest filled and lowest empty levels of the same cell with nothing added. They can be tail states, and they and the film's own traps can lie on the miscoordinated atoms that a fast quench leaves. U is the level at which a charge gains an electron less that at which it loses one. It is given only at sites where every carrier is on or beside the defect, so its mean needn't be the difference of the mean levels. A carrier counts as spread if under about half of it lies in a sphere of 15 atoms' volume. So small a cell can't hold a shallow, hydrogen-like state. A state with no unpaired electron is spin-restricted. Each method has its own state of each charge, which is the lowest that it found, except that one with a spread carrier has to be 0.7 eV lower to count, and one with a carrier trapped elsewhere 0.5 eV. Charges that weren't tried can be lower, as the film itself can trap further carriers. A bond is any contact within 0.45 Å of the covalent radii's sum that no third atom bridges at over 80°. Formation energies have the Fermi level at the method's own valence edge, and exchange atoms with Si and O₂ molecules. They leave out what the glass itself gained, where undoing the defect shows a gain. An atom's spin or share is that in its Voronoi cell.", "charges_tried": ["+2", "+1", "0", "−1", "−2"], "site": "1 of 6", "place_angstrom": [6.9, 3.4, 7.97], "bonds_of_the_O_that_was_there_in_r2scan": "Al at 1.78, Al at 1.89, Al at 1.91, Al at 2.30 Å", "the_host_cells_atoms_by_number_of_bonds_in_r2scan": {"Al": {"4": 16, "5": 25, "6": 3}, "O": {"3": 57, "4": 9}}, "structure_before_relaxing_made_from_the_r2scan_host": {"lattice_angstrom": [[10.449, 0.259, -0.019], [0.262, 10.756, 0.165], [-0.018, 0.166, 10.526]], "positions_angstrom": {"Al1": [6.58, 10.98, 6.12], "Al2": [1.52, 3.31, 2.31], "Al3": [10.37, 10.93, 10.51], "Al4": [8.77, 9.14, 6.63], "Al5": [0.96, 8.06, 4.69], "Al6": [7.98, 6.15, 5.68], "Al7": [7.41, 5.79, 0.95], "Al8": [1.61, 1.05, 4.25], "Al9": [8.69, 9.91, 3.99], "Al10": [6.87, 8.11, 9.58], "Al11": [3.22, 6.97, 6.41], "Al12": [0.59, 3.12, 9.96], "Al13": [7.49, 10.69, 8.89], "Al14": [1.97, 8.17, 0.34], "Al15": [7.81, 3.78, 6.49], "Al16": [9.69, 1.61, 2.25], "Al17": [3.84, 7.44, 8.91], "Al18": [6.01, 8.2, 6.85], "Al19": [8.77, 5.45, 8.91], "Al20": [4.64, 2.1, 4.0], "Al21": [2.36, 0.94, 8.54], "Al22": [9.95, 7.95, 9.27], "Al23": [9.3, 7.01, 3.03], "Al24": [0.28, 5.63, 0.72], "Al25": [6.92, 1.86, 1.5], "Al26": [3.53, 3.02, 10.41], "Al27": [8.29, 2.46, 8.82], "Al28": [2.07, 0.73, 1.0], "Al29": [0.48, 2.52, 6.94], "Al30": [1.43, 8.69, 7.69], "Al31": [2.34, 6.33, 3.1], "Al32": [4.79, 7.46, 1.51], "Al33": [3.37, 9.71, 3.6], "Al34": [5.03, 2.28, 7.23], "Al35": [3.55, 10.23, 6.75], "Al36": [7.92, 4.07, 3.42], "Al37": [2.69, 4.0, 5.0], "Al38": [4.94, 5.2, 5.42], "Al39": [5.03, 4.35, 2.28], "Al40": [3.0, 4.25, 7.91], "Al41": [9.11, 1.53, 5.36], "Al42": [6.05, 3.78, 9.64], "Al43": [5.94, 10.16, 3.1], "Al44": [8.3, 9.64, 1.15], "O45": [1.94, 4.58, 3.37], "O46": [7.37, 9.26, 7.85], "O47": [2.87, 2.28, 4.47], "O48": [5.61, 1.81, 5.51], "O49": [8.24, 3.07, 4.85], "O50": [7.26, 5.09, 9.97], "O51": [0.45, 1.38, 5.6], "O52": [5.01, 6.96, 5.99], "O53": [10.07, 8.86, 7.75], "O54": [2.48, 8.13, 3.67], "O55": [6.75, 4.95, 2.36], "O56": [8.8, 0.74, 9.12], "O57": [8.7, 5.3, 7.07], "O58": [3.09, 5.77, 5.11], "O59": [8.58, 5.74, 4.06], "O60": [0.42, 1.44, 0.49], "O61": [3.13, 1.2, 10.1], "O62": [4.38, 0.35, 3.52], "O63": [2.2, 10.81, 2.81], "O64": [1.96, 10.34, 7.85], "O65": [0.55, 2.14, 3.14], "O66": [9.4, 3.76, 9.33], "O67": [7.03, 10.84, 1.94], "O68": [7.63, 7.79, 6.01], "O69": [8.44, 10.92, 6.26], "O70": [6.68, 4.94, 5.61], "O71": [0.93, 1.95, 8.52], "O72": [2.21, 3.86, 9.5], "O73": [0.57, 3.97, 1.0], "O74": [9.1, 6.2, 1.45], "O75": [1.55, 7.63, 6.25], "O76": [3.39, 8.48, 7.52], "O77": [3.28, 6.01, 8.01], "O78": [5.64, 2.51, 2.51], "O79": [9.16, 0.23, 1.28], "O80": [1.66, 3.81, 6.61], "O81": [7.11, 9.7, 10.31], "O82": [8.29, 7.22, 9.16], "O83": [4.59, 4.06, 4.02], "O84": [6.38, 7.2, 0.72], "O85": [4.09, 6.06, 2.31], "O86": [1.51, 6.75, 1.33], "O87": [4.86, 3.98, 0.5], "O88": [5.26, 9.76, 6.36], "O89": [4.51, 3.19, 8.81], "O90": [9.11, 2.58, 7.05], "O91": [0.46, 6.75, 3.66], "O92": [5.56, 7.6, 8.55], "O93": [9.7, 9.16, 10.57], "O94": [8.35, 2.8, 2.16], "O95": [4.81, 8.87, 2.59], "O96": [3.57, 1.15, 7.28], "O97": [8.56, 8.64, 2.68], "O98": [4.19, 3.9, 6.51], "O99": [6.98, 2.36, 10.28], "O100": [3.71, 7.99, 10.61], "O101": [1.62, 10.07, 10.91], "O102": [6.21, 0.95, 7.76], "O103": [2.65, 10.26, 5.2], "O104": [9.19, 0.72, 3.74], "O105": [2.79, 2.45, 1.48], "O106": [7.01, 10.05, 4.48], "O107": [9.82, 9.03, 5.05], "O108": [10.35, 6.18, 9.54], "O109": [1.44, 7.9, 9.27], "Si110": [6.9, 3.4, 7.97]}}, "gap_in_hse06_ev": 5.67, "gap_in_r2scan_ev": 4.57, "levels": [{"charges": "+2/+1", "above_valence_edge_in_hse06_ev": 4.11, "below_conduction_edge_in_hse06_ev": 1.56, "above_valence_edge_in_r2scan_ev": 3.16}, {"charges": "+1/0", "above_valence_edge_in_hse06_ev": 4.22, "below_conduction_edge_in_hse06_ev": 1.45, "above_valence_edge_in_r2scan_ev": 3.41}, {"charges": "0/−1", "above_valence_edge_in_hse06_ev": 5.42, "below_conduction_edge_in_hse06_ev": 0.25, "above_valence_edge_in_r2scan_ev": 4.45}, {"charges": "−1/−2", "above_valence_edge_in_hse06_ev": 4.62, "below_conduction_edge_in_hse06_ev": 1.05, "above_valence_edge_in_r2scan_ev": 4.0}, {"charges": "0/−2", "above_valence_edge_in_hse06_ev": 5.02, "below_conduction_edge_in_hse06_ev": 0.65, "above_valence_edge_in_r2scan_ev": 4.23}], "vertical_levels": [{"from_charge": "+1", "to_charge": "+2", "above_valence_edge_in_hse06_ev": 2.07, "below_conduction_edge_in_hse06_ev": 3.6}, {"from_charge": "+1", "to_charge": "0", "above_valence_edge_in_hse06_ev": 5.58, "below_conduction_edge_in_hse06_ev": 0.09}, {"from_charge": "0", "to_charge": "+1", "above_valence_edge_in_hse06_ev": 2.39, "below_conduction_edge_in_hse06_ev": 3.28}, {"from_charge": "−1", "to_charge": "0", "above_valence_edge_in_hse06_ev": 3.63, "below_conduction_edge_in_hse06_ev": 2.04}, {"from_charge": "−1", "to_charge": "−2", "above_valence_edge_in_hse06_ev": 6.68, "below_conduction_edge_in_hse06_ev": -1.0, "notes_on_hse06": ["Here it lies within the conduction band."]}, {"from_charge": "−2", "to_charge": "−1", "above_valence_edge_in_hse06_ev": 2.85, "below_conduction_edge_in_hse06_ev": 2.82}], "u_by_charge_in_hse06_ev": {"+1": 0.11, "0": 1.2, "−1": -0.8}, "states_in_hse06": [{"charge": "+2", "unpaired_electrons": 0, "carriers": "on or beside the defect", "lowest_of_the_charges_tried_at_fermi_levels": "below 4.11 eV", "formation_energy_in_r2scan_ev": 2.31, "correction_included_in_hse06_ev": 0.86, "bonds_of_the_added_Si": "O at 1.71, O at 1.73, Al at 2.37, Al at 2.50 Å", "new_bonds_between_anions": ["O46–Si110 at 1.73 Å", "O96–Si110 at 1.71 Å"], "unpaired_electrons_tried_in_either_method": [0, 2], "starts": {"HSE06": 1, "r²SCAN": 17}, "largest_force_ev_per_angstrom": 0.041, "relaxed_positions_of_atoms_that_moved_over_0.15_angstrom": {"Al1": [6.45, 10.89, 5.55], "Al3": [10.55, 11.45, 10.31], "Al6": [7.76, 6.25, 5.77], "Al13": [7.29, 11.19, 10.32], "Al14": [1.76, 8.17, 0.2], "Al15": [7.95, 3.8, 6.43], "Al18": [5.74, 8.19, 6.99], "Al21": [2.35, 0.38, 8.98], "Al22": [10.01, 7.84, 9.16], "Al25": [6.9, 2.19, 1.53], "Al28": [2.16, 0.97, 1.19], "Al29": [0.57, 2.18, 7.09], "Al30": [1.28, 8.74, 7.6], "Al34": [5.37, 2.46, 7.1], "Al35": [3.56, 10.03, 6.73], "Al43": [5.92, 10.29, 2.7], "Al44": [9.04, 9.22, 1.11], "O46": [6.55, 9.46, 8.16], "O51": [0.42, 1.2, 5.63], "O53": [9.96, 9.0, 7.82], "O56": [8.7, 0.86, 9.33], "O58": [3.05, 5.64, 5.28], "O59": [8.5, 5.84, 4.18], "O60": [0.48, 1.62, 0.67], "O61": [3.19, 1.25, 10.31], "O64": [1.97, 10.31, 7.65], "O67": [6.89, 11.2, 1.56], "O68": [7.53, 7.93, 6.25], "O69": [8.22, 10.85, 6.13], "O71": [0.85, 1.57, 8.76], "O76": [3.68, 8.37, 7.46], "O78": [5.6, 2.65, 2.53], "O79": [9.42, 0.08, 1.19], "O80": [1.73, 3.5, 6.73], "O81": [7.66, 9.45, 10.58], "O88": [5.23, 9.72, 6.03], "O92": [5.58, 7.29, 8.66], "O93": [10.27, 8.59, 10.75], "O95": [4.77, 8.98, 2.41], "O96": [3.92, 0.12, 8.1], "O97": [8.81, 8.58, 2.72], "O101": [1.65, 10.2, 10.46], "O102": [6.91, 3.27, 7.83], "O105": [2.81, 2.63, 1.59], "O106": [7.03, 10.08, 4.04], "O109": [1.52, 7.81, 9.04], "Si110": [5.61, 0.27, 8.27]}}, {"charge": "+1", "unpaired_electrons": 1, "carriers": "on or beside the defect", "lowest_of_the_charges_tried_at_fermi_levels": "above 4.11 eV and below 4.22 eV", "formation_energy_in_r2scan_ev": 5.47, "correction_included_in_hse06_ev": 0.29, "bonds_of_the_added_Si": "O at 1.80, Al at 2.32, Al at 2.65, Al at 2.77 Å", "new_bonds_between_anions": ["O46–Si110 at 1.80 Å"], "atoms_with_most_spin": [{"atom": "Si110", "spin": 0.61}], "unpaired_electrons_tried_in_either_method": [1, 3], "starts": {"HSE06": 2, "r²SCAN": 20}, "largest_force_ev_per_angstrom": 0.022, "relaxed_positions_of_atoms_that_moved_over_0.15_angstrom": {"Al1": [6.47, 10.94, 5.64], "Al3": [10.52, 11.23, 10.48], "Al4": [8.68, 9.2, 6.79], "Al13": [7.4, 11.15, 10.38], "Al14": [1.8, 8.18, 0.29], "Al22": [10.06, 7.82, 9.19], "Al23": [9.37, 6.85, 3.14], "Al25": [6.87, 2.15, 1.54], "Al43": [5.9, 10.28, 2.76], "Al44": [9.03, 9.12, 1.23], "O46": [7.16, 9.4, 7.97], "O53": [10.05, 8.98, 7.86], "O56": [8.82, 0.81, 9.37], "O67": [6.83, 11.16, 1.57], "O68": [7.59, 7.84, 6.15], "O69": [8.27, 10.86, 6.1], "O79": [9.33, 0.02, 1.29], "O81": [7.69, 9.39, 10.66], "O88": [5.25, 9.73, 6.14], "O93": [10.28, 8.66, 10.76], "O95": [4.77, 8.96, 2.44], "O97": [8.79, 8.52, 2.85], "O101": [1.67, 10.19, 10.74], "O102": [6.89, 3.23, 7.92], "O106": [7.01, 10.11, 4.1], "O107": [9.84, 9.02, 5.21], "O109": [1.6, 7.81, 9.13], "Si110": [5.97, 0.12, 8.23]}}, {"charge": "0", "unpaired_electrons": 0, "carriers": "on or beside the defect", "lowest_of_the_charges_tried_at_fermi_levels": "above 4.22 eV and below 5.02 eV", "formation_energy_in_r2scan_ev": 8.88, "bonds_of_the_added_Si": "O at 1.94, Al at 2.36, Al at 2.60 Å", "new_bonds_between_anions": ["O46–Si110 at 1.94 Å"], "unpaired_electrons_tried_in_either_method": [0, 2], "starts": {"HSE06": 1, "r²SCAN": 28}, "largest_force_ev_per_angstrom": 0.037, "relaxed_positions_of_atoms_that_moved_over_0.15_angstrom": {"Al1": [6.44, 10.88, 5.49], "Al3": [10.58, 11.46, 10.28], "Al4": [8.48, 9.21, 6.9], "Al6": [7.83, 6.18, 5.76], "Al9": [8.78, 9.86, 4.16], "Al13": [7.29, 11.14, 10.28], "Al14": [1.78, 8.18, 0.22], "Al18": [5.76, 8.17, 6.94], "Al21": [2.47, 0.47, 8.89], "Al25": [6.89, 2.16, 1.51], "Al28": [2.17, 0.89, 1.09], "Al29": [1.33, 1.99, 7.02], "Al30": [1.24, 8.72, 7.6], "Al34": [4.86, 2.23, 7.18], "Al43": [5.92, 10.28, 2.67], "Al44": [9.09, 9.24, 1.19], "O46": [6.93, 9.4, 8.01], "O51": [0.5, 1.25, 5.66], "O53": [9.93, 9.01, 7.88], "O56": [8.71, 0.83, 9.37], "O60": [0.51, 1.63, 0.63], "O61": [3.29, 1.27, 10.24], "O62": [4.46, 0.41, 3.4], "O64": [2.05, 10.21, 7.76], "O67": [6.89, 11.17, 1.52], "O68": [7.53, 7.84, 6.19], "O69": [8.2, 10.77, 6.03], "O70": [6.68, 4.82, 5.46], "O71": [0.87, 1.56, 8.74], "O76": [3.7, 8.41, 7.37], "O79": [9.48, 0.09, 1.21], "O81": [7.74, 9.42, 10.61], "O88": [5.26, 9.7, 6.01], "O90": [8.85, 2.3, 7.02], "O92": [5.58, 7.43, 8.65], "O93": [10.31, 8.62, 10.78], "O95": [4.76, 8.97, 2.4], "O96": [3.09, 1.41, 7.26], "O97": [8.86, 8.61, 2.81], "O101": [1.73, 10.26, 10.52], "O102": [6.82, 3.36, 7.94], "O106": [7.03, 10.08, 3.99], "O107": [9.9, 9.0, 5.19], "O109": [1.54, 7.81, 9.06], "Si110": [5.43, 0.02, 8.42]}}, {"charge": "−1", "unpaired_electrons": 1, "carriers": "on or beside the defect", "formation_energy_in_r2scan_ev": 13.33, "correction_included_in_hse06_ev": 0.1, "bonds_of_the_added_Si": "Al at 2.43, Al at 2.44, Al at 2.61, Al at 2.73 Å", "atoms_with_most_spin": [{"atom": "Si110", "spin": 0.56}], "unpaired_electrons_tried_in_either_method": [1], "starts": {"HSE06": 1, "r²SCAN": 25}, "largest_force_ev_per_angstrom": 0.049, "relaxed_positions_of_atoms_that_moved_over_0.15_angstrom": {"Al1": [6.46, 10.9, 5.73], "Al3": [10.54, 11.45, 10.3], "Al4": [8.69, 9.16, 6.75], "Al10": [6.95, 8.22, 9.43], "Al12": [0.54, 3.23, 10.07], "Al13": [7.2, 11.16, 10.17], "Al14": [1.79, 8.24, 0.27], "Al21": [2.45, 0.76, 8.73], "Al22": [10.08, 7.82, 9.18], "Al25": [6.9, 2.09, 1.5], "Al27": [8.4, 2.43, 8.67], "Al28": [2.12, 0.86, 1.1], "Al29": [0.9, 2.24, 7.05], "Al34": [4.62, 2.3, 7.15], "Al35": [3.72, 10.06, 6.79], "Al37": [2.56, 4.07, 5.03], "Al43": [5.9, 10.32, 2.73], "Al44": [9.01, 9.23, 1.14], "O46": [7.27, 9.11, 7.85], "O48": [5.4, 1.74, 5.5], "O51": [0.49, 1.22, 5.65], "O56": [8.68, 0.83, 9.32], "O60": [0.44, 1.62, 0.71], "O61": [3.18, 1.35, 10.24], "O62": [4.37, 0.48, 3.3], "O64": [2.1, 10.34, 7.74], "O67": [6.82, 11.12, 1.48], "O69": [8.27, 10.87, 6.12], "O71": [0.72, 1.59, 8.83], "O78": [5.77, 2.65, 2.66], "O79": [9.39, 0.08, 1.19], "O80": [1.48, 3.91, 6.58], "O81": [7.68, 9.45, 10.52], "O88": [5.32, 9.56, 6.01], "O89": [4.48, 3.42, 8.78], "O93": [10.28, 8.6, 10.78], "O95": [4.77, 8.97, 2.46], "O96": [2.77, 2.0, 7.44], "O97": [8.75, 8.59, 2.77], "O98": [4.07, 3.94, 6.42], "O101": [1.66, 10.26, 10.67], "O102": [6.96, 3.27, 7.93], "O103": [2.87, 10.35, 5.21], "O105": [2.78, 2.59, 1.56], "O106": [7.0, 10.23, 4.08], "O109": [1.58, 7.84, 9.13], "Si110": [5.12, 0.27, 8.39]}}, {"charge": "−2", "unpaired_electrons": 0, "lowest_of_the_charges_tried_at_fermi_levels": "above 5.02 eV", "formation_energy_in_r2scan_ev": 17.33, "correction_included_in_hse06_ev": 0.66, "bonds_of_the_added_Si": "Al at 2.34, Al at 2.35, Al at 2.39, Al at 2.44, Al at 2.53 Å", "unpaired_electrons_tried_in_either_method": [0], "starts": {"HSE06": 1, "r²SCAN": 13}, "largest_force_ev_per_angstrom": 0.035, "relaxed_positions_of_atoms_that_moved_over_0.15_angstrom": {"Al3": [10.32, 11.07, 10.44], "Al6": [7.96, 6.27, 5.08], "Al7": [7.57, 5.99, 1.69], "Al10": [6.82, 8.0, 9.82], "Al15": [8.23, 3.99, 6.14], "Al19": [8.65, 5.46, 9.3], "Al23": [9.48, 7.4, 2.88], "Al25": [7.16, 1.61, 1.46], "Al27": [8.26, 2.59, 8.65], "Al36": [7.2, 3.44, 3.44], "Al37": [2.92, 4.05, 4.91], "Al38": [5.48, 5.13, 6.13], "Al39": [4.81, 4.58, 2.29], "Al42": [6.33, 4.02, 10.21], "O46": [7.36, 9.44, 7.62], "O48": [5.52, 1.69, 5.52], "O49": [8.14, 2.82, 4.79], "O50": [7.58, 5.18, 10.74], "O52": [5.04, 6.87, 6.14], "O55": [6.54, 4.79, 2.45], "O56": [8.81, 0.86, 8.98], "O57": [9.24, 5.33, 5.71], "O58": [2.95, 5.88, 5.0], "O59": [7.96, 6.72, 3.4], "O67": [6.9, 10.66, 1.81], "O69": [8.54, 10.87, 6.07], "O70": [6.8, 4.89, 4.99], "O74": [9.3, 6.52, 1.4], "O78": [6.06, 2.17, 2.82], "O79": [8.89, 0.55, 1.07], "O83": [4.47, 3.83, 3.81], "O84": [6.4, 7.27, 0.96], "O89": [4.24, 3.05, 8.68], "O90": [9.24, 2.68, 6.97], "O92": [5.58, 7.72, 8.65], "O93": [9.68, 9.33, 10.5], "O96": [3.64, 1.0, 7.29], "O97": [8.91, 9.03, 2.57], "O102": [6.37, 1.12, 7.73], "O104": [9.35, 0.7, 3.66], "Si110": [6.81, 4.56, 7.98]}}]}